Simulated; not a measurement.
{"series": "Loss of X from BiX as a radical, in the gas", "what_changes": "the ligand X", "about": "These values are gathered from the members' own records, and the series may have further members that aren't given here. A pair of members is compared in the methods that have both. The methods disagree on it if two put it in opposite orders, each by more than any stated margin, and it's otherwise too close to tell if one is within that margin. Signs are counted likewise. A percentage is null where the mean size is within the margin. Agreement between methods doesn't show that they're right.", "quantities": [{"quantity": "the reaction's enthalpy at 298 K, in kJ/mol", "methods_and_checks": ["Single points, in Gaussian bases, on PBE0-D3(BJ) structures, with shared vibrational and spin–orbit terms. CCSD(T) is in a triple-zeta basis, with MP2's correction to quadruple zeta. A member may never have been made. The check that follows covers only the members that are marked as within it. On 36 measured main-group bond enthalpies (nearly all to H, halogens or alkyls, and none of them to Ga or In), ωB97M-V is off by a mean of 10 kJ/mol (3.1%), and passes the marks that were set beforehand."], "members": [{"member": "BiH (X = H)", "note": "BiH has a degenerate ground state, whose spin–orbit lowering (about 30 kJ/mol to first order) is treated only roughly, and may be missed in part or wholly. Every method shares that error.", "ωB97M-V": 212.1, "PBE0-D3(BJ)": 206.9, "r²SCAN-D4": 210.9, "ωB97M(2)": 208.3, "CCSD(T)": 206.6}, {"member": "BiMe (X = Me)", "ωB97M-V": 170.1, "PBE0-D3(BJ)": 169.7, "r²SCAN-D4": 155.5, "ωB97M(2)": 169.8, "CCSD(T)": 162.3}, {"member": "BiEt (X = Et)", "ωB97M-V": 151.6, "PBE0-D3(BJ)": 150.9, "r²SCAN-D4": 136.9, "ωB97M(2)": 154.9, "CCSD(T)": 149.9}, {"member": "BiF (X = F)", "note": "BiF has a degenerate ground state, whose spin–orbit lowering (about 32 kJ/mol to first order) is treated only roughly, and may be missed in part or wholly. Every method shares that error.", "ωB97M-V": 380.4, "PBE0-D3(BJ)": 372.2, "r²SCAN-D4": 383.7, "ωB97M(2)": 375.7, "CCSD(T)": 365.1}, {"member": "BiCl (X = Cl)", "note": "BiCl has a degenerate ground state, whose spin–orbit lowering (about 32 kJ/mol to first order) is treated only roughly, and may be missed in part or wholly. Every method shares that error.", "ωB97M-V": 299.1, "PBE0-D3(BJ)": 301.2, "r²SCAN-D4": 302.7, "ωB97M(2)": 291.0, "CCSD(T)": 280.5}, {"member": "BiBr (X = Br)", "note": "BiBr has a degenerate ground state, whose spin–orbit lowering (about 33 kJ/mol to first order) is treated only roughly, and may be missed in part or wholly. Every method shares that error.", "ωB97M-V": 244.4, "PBE0-D3(BJ)": 257.6, "r²SCAN-D4": 259.1, "ωB97M(2)": 247.7, "CCSD(T)": 239.4}, {"member": "BiI (X = I)", "note": "BiI has a degenerate ground state, whose spin–orbit lowering (about 34 kJ/mol to first order) is treated only roughly, and may be missed in part or wholly. Every method shares that error.", "ωB97M-V": 189.8, "PBE0-D3(BJ)": 207.6, "r²SCAN-D4": 204.5, "ωB97M(2)": 196.7, "CCSD(T)": 189.0}, {"member": "Bi(NMe2) (X = NMe2, dimethylamido)", "note": "In ωB97M-V the broken-symmetry singlet (a mixture of spins, with ⟨S²⟩ = 0.79 in ωB97M-V) of Bi(NMe2) is only 10 kJ/mol higher, which is too little to be sure of its spin.", "ωB97M-V": 143.0, "PBE0-D3(BJ)": 141.7, "r²SCAN-D4": 131.8, "ωB97M(2)": 149.6, "CCSD(T)": 141.6}, {"member": "Bi(OH) (X = OH, hydroxo)", "ωB97M-V": 264.4, "PBE0-D3(BJ)": 259.5, "r²SCAN-D4": 262.4, "ωB97M(2)": 266.3, "CCSD(T)": 255.8}], "agreement": {"margin": 4.0, "all methods": {"on_each_member's_sign": {"agree": 9, "disagree": 0}, "on_each_pair's_order": {"agree": 34, "disagree": 0, "too_close_to_tell": 2}}, "PBE0-D3(BJ) against ωB97M-V": {"on_each_member's_sign": {"agree": 9, "disagree": 0}, "on_each_pair's_order": {"agree": 34, "disagree": 0, "too_close_to_tell": 2}, "mean_difference": 1.38, "mean_absolute_difference_as_percent_of_the_mean_size": 2.6, "mean_absolute_difference_in_changes_between_members_as_percent_of_their_mean_size": 10.6}, "r²SCAN-D4 against ωB97M-V": {"on_each_member's_sign": {"agree": 9, "disagree": 0}, "on_each_pair's_order": {"agree": 35, "disagree": 0, "too_close_to_tell": 1}, "mean_difference": -0.822, "mean_absolute_difference_as_percent_of_the_mean_size": 3.9, "mean_absolute_difference_in_changes_between_members_as_percent_of_their_mean_size": 14.7}, "ωB97M(2) against ωB97M-V": {"on_each_member's_sign": {"agree": 9, "disagree": 0}, "on_each_pair's_order": {"agree": 36, "disagree": 0}, "mean_difference": 0.567, "mean_absolute_difference_as_percent_of_the_mean_size": 1.9, "mean_absolute_difference_in_changes_between_members_as_percent_of_their_mean_size": 6.8}, "CCSD(T) against ωB97M-V": {"on_each_member's_sign": {"agree": 9, "disagree": 0}, "on_each_pair's_order": {"agree": 36, "disagree": 0}, "mean_difference": -7.19, "mean_absolute_difference_as_percent_of_the_mean_size": 3.1, "mean_absolute_difference_in_changes_between_members_as_percent_of_their_mean_size": 7.9}}}, {"quantity": "the length of the bond that breaks, in Å", "methods_and_checks": ["Relaxed in PBE0-D3(BJ), in the DFT code. On 33 measured gas-phase bond lengths, PBE0-D3(BJ) is off by a mean of 0.009 Å (0.5%), and passes the marks that were set beforehand."], "members": [{"member": "BiH (X = H)", "PBE0-D3(BJ)": 1.792}, {"member": "BiMe (X = Me)", "PBE0-D3(BJ)": 2.258}, {"member": "BiEt (X = Et)", "PBE0-D3(BJ)": 2.271}, {"member": "BiF (X = F)", "PBE0-D3(BJ)": 2.021}, {"member": "BiCl (X = Cl)", "PBE0-D3(BJ)": 2.432}, {"member": "BiBr (X = Br)", "PBE0-D3(BJ)": 2.574}, {"member": "BiI (X = I)", "PBE0-D3(BJ)": 2.767}, {"member": "Bi(NMe2) (X = NMe2, dimethylamido)", "PBE0-D3(BJ)": 2.121}, {"member": "Bi(OH) (X = OH, hydroxo)", "PBE0-D3(BJ)": 2.073}]}]}